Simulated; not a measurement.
{"formula": "C17H13NO", "space_group": "P-1", "property": "Bader charges", "method": {"name": "r²SCAN+rVV10, with Bader's analysis of the density", "program": "our DFT code", "known_error": "In our tests on over 100 crystals, our DFT code's and VASP's mean charges of an element differed by 0.01 e in the median, and by about 0.3 e at most, in perchlorates, where our DFT code's match a calculation with all the electrons."}, "notes": ["Sites are numbered by element in the order of the structure's list, and are given only where an element's atoms differ by 0.05 e or more.", "A Bader charge is not an oxidation state: in a salt it's usually smaller, and in an alloy it also counts how the atoms share the space.", "Our own script averages the atoms' charges, and gives any maximum of the density on a bond between two like atoms of a non-metal or metalloid to those atoms.", "The remaining notes are on the crystal's structure and ground state.", "In a crystal of molecules, the gap in r²SCAN+rVV10 was typically 35 to 45% narrower than by G₀W₀ in our tests."], "caution": "The crystal's structure or ground state is in some doubt; see the notes after the results.", "values": {"mean_charges_e": {"C": 0.1, "H": 0.06, "O": -1.19, "N": -1.28}, "charges_of_unlike_sites_e": {"C1": -0.04, "C2": -0.03, "C3": -0.04, "C4": -0.02, "C5": -0.02, "C6": 0.52, "C7": 0.64, "C8": 0.99, "C9": -0.04, "C10": -0.02, "C11": -0.02, "C12": -0.03, "C13": -0.05, "C14": -0.05, "C15": -0.03, "C16": -0.02, "C17": -0.04, "H1": 0.07, "H2": 0.07, "H3": 0.03, "H4": 0.06, "H5": 0.05, "H6": 0.04, "H7": 0.05, "H8": 0.09, "H9": 0.1, "H10": 0.04, "H11": 0.05, "H12": 0.06, "H13": 0.08}, "mean_basin_volumes_Å3": {"C": 10.2, "H": 6.3, "O": 18.4, "N": 15.9}}, "structure": {"cell": {"a": 7.455, "b": 8.826, "c": 9.43, "alpha": 94.23, "beta": 86.3, "gamma": 108.41}, "sites": [["C", "2i", 0.0878, 0.2644, 0.518], ["C", "2i", 0.104, 0.1665, 0.3993], ["C", "2i", 0.1921, 0.4261, 0.5228], ["C", "2i", 0.2217, 0.7037, 0.119], ["C", "2i", 0.2213, 0.2284, 0.2818], ["C", "2i", 0.2286, 0.1215, 0.1558], ["C", "2i", 0.2382, 0.8688, 0.0799], ["C", "2i", 0.2203, 0.3256, 0.9944], ["C", "2i", 0.2502, 0.1735, 0.0174], ["C", "2i", 0.2785, 0.9125, 0.9355], ["C", "2i", 0.2826, 0.0684, 0.9025], ["C", "2i", 0.3138, 0.4882, 0.4083], ["C", "2i", 0.3096, 0.8044, 0.826], ["C", "2i", 0.3295, 0.3904, 0.2889], ["C", "2i", 0.3149, 0.1099, 0.7593], ["C", "2i", 0.3446, 0.8498, 0.6879], ["C", "2i", 0.3459, 0.0026, 0.6549], ["H", "2i", 0.0222, 0.0414, 0.3933], ["H", "2i", 0.0067, 0.7859, 0.3929], ["H", "2i", 0.1138, 0.6136, 0.0585], ["H", "2i", 0.1798, 0.5019, 0.6163], ["H", "2i", 0.1863, 0.692, 0.2321], ["H", "2i", 0.1347, 0.3646, 0.0811], ["H", "2i", 0.3546, 0.6776, 0.0945], ["H", "2i", 0.3054, 0.6854, 0.8512], ["H", "2i", 0.3149, 0.2269, 0.7328], ["H", "2i", 0.4005, 0.6127, 0.412], ["H", "2i", 0.37, 0.7672, 0.6042], ["H", "2i", 0.3671, 0.0355, 0.545], ["H", "2i", 0.4314, 0.4396, 0.2036], ["O", "2i", 0.2736, 0.406, 0.8905], ["N", "2i", 0.2161, 0.9698, 0.1842]], "relaxed_in": "r²SCAN+rVV10", "starting_structure": "a measured one from the Crystallography Open Database"}, "ground_state": {"method": "r²SCAN+rVV10", "program": "our DFT code", "energy_above_hull_meV_per_atom": 187, "magnetic_order": "none"}, "notes_on_the_results": {"notes": ["The remaining notes are on the crystal's structure and ground state.", "Its volume ends 9% smaller and its cell's a ends 12% shorter than in the measured structure from which it began. The calculation leaves out thermal and zero-point expansion."]}, "run_times": {"this_property": ["Our DFT code, r²SCAN+rVV10 single point with Bader charges (64 atoms, 72 k-points): 41 s on 16 vCPUs (AMD EPYC)."]}}